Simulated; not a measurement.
{"formula": "CrPd5Bi", "space_group": "P4/mmm", "property": "Bader charges", "method": {"name": "r²SCAN, with Bader's analysis of the density", "program": "our DFT code", "known_error": "In our tests on over 100 crystals, our DFT code's and VASP's mean charges of an element differed by 0.01 e in the median, and by about 0.3 e at most, in perchlorates, where our DFT code's match a calculation with all the electrons."}, "notes": ["A Bader charge is not an oxidation state: in a salt it's usually smaller, and in an alloy it also counts how the atoms share the space.", "Our own script averages the atoms' charges, and gives any maximum of the density on a bond between two like atoms of a non-metal or metalloid to those atoms.", "Electrons between the atoms, as in an electride, count as an atom's unless the density has a maximum there.", "The values leave out spin–orbit coupling.", "The remaining notes are on the crystal's structure and ground state.", "r²SCAN puts the magnetic metals Cr, Fe and Co too low in energy beside many of their compounds, so one that has been made can seem unstable, most of all where that element is among its competing phases.", "r²SCAN can give a metal moments that are too large, or that the real one lacks, and can choose the wrong order."], "values": {"mean_charges_e": {"Cr": 1.01, "Pd": -0.32, "Bi": 0.57}, "mean_basin_volumes_Å3": {"Cr": 10.9, "Pd": 17.5, "Bi": 22.1}}, "structure": {"cell": {"a": 3.945, "c": 7.752}, "sites": [["Cr", "1a", 0, 0, 0], ["Pd", "1c", 0.5, 0.5, 0], ["Pd", "4i", 0, 0.5, 0.2487], ["Bi", "1d", 0.5, 0.5, 0.5]], "relaxed_in": "r²SCAN", "starting_structure": "a calculated one from the Open Quantum Materials Database"}, "ground_state": {"method": "r²SCAN", "program": "our DFT code", "energy_above_hull_meV_per_atom": 27, "magnetic_order": "antiferromagnetic"}, "run_times": {"this_property": ["Our DFT code, r²SCAN single point with Bader charges (14 atoms, 392 k-points, spin-polarised): 26 s on 16 vCPUs (AMD EPYC)."]}}